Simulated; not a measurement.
{"formula": "Yb2S3", "space_group": "R-3c", "property": "magnetic ground state among collinear orders", "method": {"name": "r²SCAN", "program": "dft", "known_error": "On compounds of Ce, Yb and the actinides in our tests, it told rightly whether a magnet has a net moment or is an antiferromagnet in 29 of 41, and gave moments to 30 of 43 that have no magnetic order. Its competing phases and elements may have used any of our builds. Put on one zero, their energies agreed within 0.13 meV per atom in nine of ten, but about one magnetic run in fifty ended in another state."}, "notes": ["The moments are spins alone, and a site's is that within a sphere whose radius is about 0.4 of its atom's shortest bond.", "The values with spin–orbit coupling rest on a further run, with no atom moved and the spins started along c. All the others leave it out.", "A real form can lie above another if it is made at high pressure or temperature. DFT can also misrank two forms, as r²SCAN puts rutile above anatase, and hcp Co above bcc.", "r²SCAN binds trivalent Yb too weakly, by about 0.6 eV for each Yb atom beyond its usual error, and divalent YbCl₂ by 0.4, in our tests against measurement. It also puts Yb's filled 4f levels too high, which narrows the gap of a compound of divalent Yb or closes it.", "r²SCAN can give a metal moments that are too large, or that the real one lacks, and can choose the wrong order."], "caution": "Some of these results are doubtful; see the notes after them.", "values": {"magnetic_order": "antiferromagnetic", "kind_of_order_is_decided_in_this_method": true, "net_moment_μB_per_formula_unit": 0.0, "site_moments_μB": {"Yb": [0.73, -0.73]}, "with_spin_orbit": {"sizes_of_spin_moments_μB": {"Yb": 0.65}}, "without_it_on_the_same_k_points": {"sizes_of_spin_moments_μB": {"Yb": 0.73}}, "list_of_orders_from_another_structure_or_filling": [{"order": "spins opposed in all of the Yb–Yb pairs at 3.65 Å, 2/3 at 3.93 Å and 1/3 at 4.98 Å", "energy_meV_per_magnetic_atom": -73}, {"order": "spins opposed in none of the Yb–Yb pairs at 3.65 Å, half at 3.93 Å and half at 4.98 Å", "energy_meV_per_magnetic_atom": -71}, {"order": "spins opposed in none of the Yb–Yb pairs at 3.65 Å, 2/3 at 3.93 Å and 2/3 at 4.98 Å", "energy_meV_per_magnetic_atom": -69}, {"order": "spins opposed in none of the Yb–Yb pairs at 3.65 Å, 1/3 at 3.93 Å and 1/3 at 4.98 Å", "energy_meV_per_magnetic_atom": -65}, {"order": "the ground state's order (spins opposed in none of the Yb–Yb pairs at 3.65 Å, all at 3.93 Å and all at 4.98 Å)", "energy_meV_per_magnetic_atom": -44}, {"order": "parallel spins", "energy_meV_per_magnetic_atom": 0}]}, "structure": {"cell": {"a": 6.807, "c": 18.219}, "sites": [["Yb", "12c", 0, 0, 0.151], ["S", "18e", 0.3028, 0, 0.25]], "relaxed_in": "r²SCAN", "starting_structure": "a measured one from the Crystallography Open Database"}, "ground_state": {"method": "r²SCAN", "program": "dft", "energy_above_hull_meV_per_atom": 96}, "notes_on_the_results": {"notes": ["By their coarse meshes of k-points, the list's energies can be several meV off.", "Another structure of this formula, one from the Materials Project in space group Pnma, lies 18 meV per atom below the crystal.", "Spins are parallel out to 3.61 Å, and opposed in all of the Yb–Yb pairs at 3.97 Å and in none at 4.64 Å. The spins form (101) layers 1.1 to 1.7 Å apart, two up and two down.", "This is the lowest state found from 17 collinear starts. The list's distances and energies, per Yb, are from rougher runs with fewer k-points, on the structure to which parallel spins first relaxed. With the two compared states relaxed and with the full k-points, this state lies 9.4 meV per Yb below parallel spins. The order that is lowest in the list ends 9.1 meV per Yb above this one. The list leaves out further states, from −63 up.", "Parallel spins gain 74 meV per Yb on leaving the crystal's symmetry, under which the electrons share a degenerate level's orbitals equally. That comes from filling some of those orbitals rather than others, together with the distortion, and mostly from the filling if the atoms hardly move. The comparison of the orders allows for it.", "Spin–orbit coupling, which the search of orders leaves out, splits an f shell's levels by itself, so the real crystal may gain nothing by distorting.", "A distortion to a lower symmetry strains the crystal by up to 1.1% and shifts atoms by up to 0.05 Å, which is averaged out in the structure that is given. Before that averaging, half of Yb has 6 S at 2.67 to 2.76 Å and half has 6 S at 2.68 to 2.74 Å.", "The list is from before parallel spins gained 74 meV per Yb, so its differences hold much of that gain, and aren't couplings of the spins.", "With an open 4f shell on Yb, the crystal may really have a gap: in our tests r²SCAN left none in NaYbS₂, to which HSE06 gave 2.2 eV.", "Spin–orbit coupling takes the ground state's density of states at the Fermi level from 0.38 to 0.47 per eV per atom."]}}